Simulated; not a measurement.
{"series": "Cl on the dangling bonds in a stack of Al₂O₃ on Ga-terminated GaAs(001)", "what_changes": "the site", "about": "These values are gathered from the members' own records, and the series may have further members that aren't given here. A pair of members is compared in the methods that have both. The methods disagree on it if two put it in opposite orders, each by more than any stated margin, and it's otherwise too close to tell if one is within that margin. Signs are counted likewise. A percentage is null where the mean size is within the margin. Agreement between methods doesn't show that they're right.", "quantities": [{"quantity": "the binding energy against the free atoms or radicals, in eV, with the Fermi level at mid-gap in GaAs", "methods_and_checks": ["Plane-wave PAW DFT, with waves that fade out about a cutoff of 510 eV and end at 561, the one k-point (¼, ¼, ¼) and 0.01 eV of Gaussian smearing. The meta-GGA r²SCAN and the screened hybrid HSE06 each relaxed all the atoms, at a fixed lattice. The learned potential PET-MAD proposed the forms. Each defect is in its lowest held charge, and a group such as OH is whole unless a note says otherwise. A layer's band edges are calculated apart, in the same functional on a k-mesh, and lined up by the potential at its inner atoms. They are the bulk material's, and lack a thin layer's confinement, though a monolayer's are those of the lone sheet. A crystal's have r²SCAN's shift from spin–orbit coupling, which nothing else has, and a glass's lie in the tails of its bands. Against 10 measured activation energies of H₂'s reaction with dangling bonds and of the H's loss, with zero-point terms, HSE06 was 0.35 eV off on average (16% of their size). That missed our marks, but beat predicting no change between like cases. The others' mean misses were: HISS 0.36 eV (17%), r²SCAN 0.39 eV (18%). At the Si and Ge of a channel, its barriers counted from H₂ in the gas were on average 0.33 eV too low (21%), and its energies to free an H atom 0.48 eV too high (18%). Some of the measured barriers count from H₂ dissolved in the oxide, which could move that first error by 0.1 eV (6%) either way. Those are all in Si, SiGe, SiC or SiO₂, and no other material's, passivant's or step's energy was checked. r²SCAN's anharmonic X–H stretches were on average 2.6% from 12 measured ones, some of them on free surfaces. That failed our check, as it did no better between like cases than predicting no change. Against 10 measured levels of dangling bonds at Si and SiC under SiO₂, HSE06 was 0.58 eV off on average (28% of the gap). That failed our check, as it did no better between like cases than predicting no change. On Si its +1/0 levels were on average 0.31 eV too low (28%), and its 0/−1 levels 0.13 eV too high (12%). On SiC those of a C adatom over a second-layer C, which may not be the measured centre, were 2.01 eV too high (62%). Against 46 measured levels of main-group defects in bulk crystals, placed in the middle of such stacks' channels, HSE06 gave a value for 43, and was 0.13 eV off on average (7% of the gap). That missed our marks, but beat predicting no change between like cases. Against 24 measured levels of transition metals placed likewise, HSE06 was 0.18 eV off on average (13% of the gap). That passed our check. Against 9 measured levels in insulators, which are less surely assigned, HSE06 gave a value for 7, and was 0.54 eV off on average (8% of the insulator's calculated gap), mostly too low. That missed our marks, but beat predicting no change between like cases. Against 36 measured valence offsets at insulators, HSE06 was 0.73 eV off on average (36% of their size), mostly too low. That missed our marks, but beat predicting no change between like cases. HSE06's isotropic hyperfine couplings were a median of 22% from 9 measured ones. That missed our marks, but beat predicting no change between like cases. For Al₂O₃ on Ga-terminated GaAs(001), the HSE06 barrier for holes from GaAs into amorphous Al₂O₃, as a mean over its interfaces, is 0.04 eV (1%) under the median of 3 laboratories' measurements, which span 0.7 eV. For Al₂O₃ on Ga-terminated GaAs(001), the HSE06 barrier for electrons from the valence edge of GaAs into amorphous Al₂O₃, as a mean over its interfaces, is 0.83 eV (24%) under the median of 2 laboratories' measurements. "], "members": [{"member": "a dangling bond on Ga, backed by two As and one O, at H115, 0.7 Å into the GaAs from interface 1, the upper cation-terminated (001) face of GaAs under Al₂O₃", "note": "At mid-gap HSE06 has the charge +1 when bare, and 0 with the passivant. The stack was built round an H atom at this site, so a larger passivant may have less room than one that was there as the insulator grew. In HSE06 the passivant isn't only a cap, as it also bonds to other atoms: in charge 0, Al181. Such a charge's energies aren't those of one bond. Bare: In charge +1 the atoms ended in different forms in HSE06 and r²SCAN, so part of their difference is one of structure.", "HSE06": 2.98, "HISS": 3.03, "r²SCAN": 3.29}, {"member": "a dangling bond on Ga, backed by two As and one O, at H121, 0.5 Å into the GaAs from interface 2, the lower cation-terminated (001) face of GaAs under Al₂O₃", "note": "At mid-gap HSE06 has the charge +1 when bare, and 0 with the passivant. The stack was built round an H atom at this site, so a larger passivant may have less room than one that was there as the insulator grew.", "HSE06": 3.39, "HISS": 3.54, "r²SCAN": 3.71}], "agreement": {"margin": 0.05, "all methods": {"on_each_member's_sign": {"agree": 2, "disagree": 0}, "on_each_pair's_order": {"agree": 1, "disagree": 0}}, "HISS against HSE06": {"on_each_member's_sign": {"agree": 2, "disagree": 0}, "on_each_pair's_order": {"agree": 1, "disagree": 0}, "mean_difference": 0.1, "mean_absolute_difference_as_percent_of_the_mean_size": 3.1, "mean_absolute_difference_in_changes_between_members_as_percent_of_their_mean_size": 24.4}, "r²SCAN against HSE06": {"on_each_member's_sign": {"agree": 2, "disagree": 0}, "on_each_pair's_order": {"agree": 1, "disagree": 0}, "mean_difference": 0.315, "mean_absolute_difference_as_percent_of_the_mean_size": 9.9, "mean_absolute_difference_in_changes_between_members_as_percent_of_their_mean_size": 2.4}}}, {"quantity": "the energy that passivation takes up, in eV, with atoms exchanged with their elements and the Fermi level at mid-gap in GaAs", "methods_and_checks": ["Plane-wave PAW DFT, with waves that fade out about a cutoff of 510 eV and end at 561, the one k-point (¼, ¼, ¼) and 0.01 eV of Gaussian smearing. The meta-GGA r²SCAN and the screened hybrid HSE06 each relaxed all the atoms, at a fixed lattice. The learned potential PET-MAD proposed the forms. Each defect is in its lowest held charge, and a group such as OH is whole unless a note says otherwise. A layer's band edges are calculated apart, in the same functional on a k-mesh, and lined up by the potential at its inner atoms. They are the bulk material's, and lack a thin layer's confinement, though a monolayer's are those of the lone sheet. A crystal's have r²SCAN's shift from spin–orbit coupling, which nothing else has, and a glass's lie in the tails of its bands. Against 10 measured activation energies of H₂'s reaction with dangling bonds and of the H's loss, with zero-point terms, HSE06 was 0.35 eV off on average (16% of their size). That missed our marks, but beat predicting no change between like cases. The others' mean misses were: HISS 0.36 eV (17%), r²SCAN 0.39 eV (18%). At the Si and Ge of a channel, its barriers counted from H₂ in the gas were on average 0.33 eV too low (21%), and its energies to free an H atom 0.48 eV too high (18%). Some of the measured barriers count from H₂ dissolved in the oxide, which could move that first error by 0.1 eV (6%) either way. Those are all in Si, SiGe, SiC or SiO₂, and no other material's, passivant's or step's energy was checked. r²SCAN's anharmonic X–H stretches were on average 2.6% from 12 measured ones, some of them on free surfaces. That failed our check, as it did no better between like cases than predicting no change. Against 10 measured levels of dangling bonds at Si and SiC under SiO₂, HSE06 was 0.58 eV off on average (28% of the gap). That failed our check, as it did no better between like cases than predicting no change. On Si its +1/0 levels were on average 0.31 eV too low (28%), and its 0/−1 levels 0.13 eV too high (12%). On SiC those of a C adatom over a second-layer C, which may not be the measured centre, were 2.01 eV too high (62%). Against 46 measured levels of main-group defects in bulk crystals, placed in the middle of such stacks' channels, HSE06 gave a value for 43, and was 0.13 eV off on average (7% of the gap). That missed our marks, but beat predicting no change between like cases. Against 24 measured levels of transition metals placed likewise, HSE06 was 0.18 eV off on average (13% of the gap). That passed our check. Against 9 measured levels in insulators, which are less surely assigned, HSE06 gave a value for 7, and was 0.54 eV off on average (8% of the insulator's calculated gap), mostly too low. That missed our marks, but beat predicting no change between like cases. Against 36 measured valence offsets at insulators, HSE06 was 0.73 eV off on average (36% of their size), mostly too low. That missed our marks, but beat predicting no change between like cases. HSE06's isotropic hyperfine couplings were a median of 22% from 9 measured ones. That missed our marks, but beat predicting no change between like cases. For Al₂O₃ on Ga-terminated GaAs(001), the HSE06 barrier for holes from GaAs into amorphous Al₂O₃, as a mean over its interfaces, is 0.04 eV (1%) under the median of 3 laboratories' measurements, which span 0.7 eV. For Al₂O₃ on Ga-terminated GaAs(001), the HSE06 barrier for electrons from the valence edge of GaAs into amorphous Al₂O₃, as a mean over its interfaces, is 0.83 eV (24%) under the median of 2 laboratories' measurements. "], "members": [{"member": "a dangling bond on Ga, backed by two As and one O, at H115, 0.7 Å into the GaAs from interface 1, the upper cation-terminated (001) face of GaAs under Al₂O₃", "note": "At mid-gap HSE06 has the charge +1 when bare, and 0 with the passivant. The stack was built round an H atom at this site, so a larger passivant may have less room than one that was there as the insulator grew. In HSE06 the passivant isn't only a cap, as it also bonds to other atoms: in charge 0, Al181. Such a charge's energies aren't those of one bond. Bare: In charge +1 the atoms ended in different forms in HSE06 and r²SCAN, so part of their difference is one of structure.", "HSE06": -1.67, "HISS": -1.83, "r²SCAN": -2.0}, {"member": "a dangling bond on Ga, backed by two As and one O, at H121, 0.5 Å into the GaAs from interface 2, the lower cation-terminated (001) face of GaAs under Al₂O₃", "note": "At mid-gap HSE06 has the charge +1 when bare, and 0 with the passivant. The stack was built round an H atom at this site, so a larger passivant may have less room than one that was there as the insulator grew.", "HSE06": -2.09, "HISS": -2.34, "r²SCAN": -2.41}], "agreement": {"margin": 0.05, "all methods": {"on_each_member's_sign": {"agree": 2, "disagree": 0}, "on_each_pair's_order": {"agree": 1, "disagree": 0}}, "HISS against HSE06": {"on_each_member's_sign": {"agree": 2, "disagree": 0}, "on_each_pair's_order": {"agree": 1, "disagree": 0}, "mean_difference": -0.205, "mean_absolute_difference_as_percent_of_the_mean_size": 10.9, "mean_absolute_difference_in_changes_between_members_as_percent_of_their_mean_size": 21.4}, "r²SCAN against HSE06": {"on_each_member's_sign": {"agree": 2, "disagree": 0}, "on_each_pair's_order": {"agree": 1, "disagree": 0}, "mean_difference": -0.325, "mean_absolute_difference_as_percent_of_the_mean_size": 17.3, "mean_absolute_difference_in_changes_between_members_as_percent_of_their_mean_size": 2.4}}}]}